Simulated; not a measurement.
{"formula": "AgCuIrO4", "space_group": "Imma", "property": "magnetic ground state among collinear orders", "method": {"name": "r²SCAN", "program": "The DFT code, and the DFT code for spin–orbit coupling, in r²SCAN's locally collinear form", "known_error": "On oxides and halides that come out as metals without a U in our tests, it told rightly whether a magnet has a net moment or is an antiferromagnet in 25 of 44, and gave moments to 32 of 38 that have no magnetic order. Its competing phases and elements may have used any of our builds. Put on one zero, their energies agreed within 0.13 meV per atom in nine of ten, but about one magnetic run in fifty ended in another state."}, "notes": ["The moments are spins alone, and a site's is that within a sphere whose radius is about 0.4 of its atom's shortest bond. That holds only a third to three quarters of a 4d or 5d ion's spin.", "A label such as O2 counts that element's sites, in the structure's order.", "The values with spin–orbit coupling rest on a further run, with no atom moved and the spins started along c. All the others leave it out.", "r²SCAN binds monovalent Cu in oxides too weakly against divalent Cu and the metal, by about 0.1 eV for each Cu atom in our test against measurement. So it makes Cu₂O unstable against CuO and Cu, though the real one is stable.", "Without a U, r²SCAN can turn an insulating oxide or halide with moments into a metal.", "The magnetic orders were compared without spin–orbit coupling, which is strong on Ir, and can change which is lowest.", "r²SCAN can give a metal moments that are too large, or that the real one lacks, and can choose the wrong order."], "caution": "Some of these results are doubtful; see the notes after them.", "structure": {"cell": {"a": 5.62, "b": 6.199, "c": 9.844}, "sites": [["Ag", "4e", 0, 0.25, 0.6726], ["Cu", "4c", 0.25, 0.25, 0.25], ["Ir", "4a", 0, 0, 0], ["O", "8h", 0, 0.0482, 0.1984], ["O", "8i", 0.2194, 0.25, 0.9871]], "relaxed_in": "r²SCAN", "starting_structure": "a calculated one from the Alexandria database"}, "values": {"magnetic_order": "ferrimagnetic", "kind_of_order_is_decided_in_this_method": true, "net_moment_μB_per_formula_unit": 0.95, "magnetisation_T": 0.13, "site_moments_μB": {"Ag": 0.08, "Cu": -0.4, "Ir": 0.61, "O2": 0.19}, "spin_polarisation_at_fermi_level_percent": -60, "with_spin_orbit": {"sizes_of_spin_moments_μB": {"Cu": 0.42, "Ir": 0.23, "O": 0.05}, "net_spin_moment_μB_per_formula_unit": 0.03}, "without_it_on_the_same_k_points": {"sizes_of_spin_moments_μB": {"Cu": 0.42, "Ir": 0.62, "O": {"from": 0.02, "to": 0.19}}, "net_spin_moment_μB_per_formula_unit": 0.95}, "list_of_orders": [{"order": "the ground state's order (spins opposed in none of the Cu–Cu pairs at 2.81 Å, none of the Ir–Ir pairs at 3.10 Å and all of the Cu–Ir pairs at 3.23 Å)", "energy_meV_per_magnetic_atom": 0}, {"order": "spins opposed in half of the Cu–Cu pairs at 2.81 Å, half of the Ir–Ir pairs at 3.10 Å and 3/4 of the Cu–Ir pairs at 3.23 Å (0.4 μB on Ir)", "energy_meV_per_magnetic_atom": 11.3}, {"order": "spins opposed in half of the Cu–Cu pairs at 2.81 Å, none of the Ir–Ir pairs at 3.10 Å and 3/4 of the Cu–Ir pairs at 3.23 Å", "energy_meV_per_magnetic_atom": 18.6}, {"order": "spins opposed in all of the Cu–Cu pairs at 2.81 Å (no moment on Ir)", "energy_meV_per_magnetic_atom": 23}]}, "ground_state": {"method": "r²SCAN", "program": "The DFT code, and the DFT code for spin–orbit coupling, in r²SCAN's locally collinear form", "energy_above_hull_meV_per_atom": 67}, "notes_on_the_results": {"notes": ["By their coarse meshes of k-points, the list's energies can be several meV off.", "The polarisation is averaged over about 0.1 eV, and is negative since it favours the minority spin.", "Spins are parallel out to 3.10 Å, and opposed in all of the Cu–Ir pairs at 3.23 Å.", "This is the lowest state found from 13 collinear starts. The list's distances and energies, per Cu or Ir atom, are from rougher runs with fewer k-points, on the structure relaxed from parallel spins. Some spins of a parallel start turned over by themselves, so there is no relaxed parallel state to compare with. The list leaves out further states, from +29 up.", "It isn't a half-metal: the majority spin has a gap of 0.42 eV, but the Fermi level lies 0.11 eV below it.", "Spin–orbit coupling takes the ground state's density of states at the Fermi level from 0.40 to 0.55 per eV per atom.", "The run with the coupling was started afresh, and also from larger moments. The starts ended within 0.1 meV per atom of each other, and the first is given.", "With spin–orbit coupling, Ir's spin density can point many ways within each atom, and r²SCAN has no unique form for that. The run with it takes the locally collinear form, which follows the spin's direction at each point. The gap and Ir's spin can depend strongly on that choice, and on the code. The projected form, which is the DFT code's default and takes only the spin along one axis, tends to give narrower gaps, and the multicollinear form wider ones. None is known to be the most accurate.", "The integral of the spin density's size, whatever its direction, is 1.09 μB per formula unit with the coupling and 1.99 without it."]}}